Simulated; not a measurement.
{"formula": "Mg3Zn2Ga9", "space_group": "Immm", "property": "orbital make-up of the electronic states", "method": {"name": "r²SCAN, with Löwdin's projections of the states", "program": "our DFT code", "known_error": "In our tests on 61 crystals, our DFT code and VASP agreed within 0.05 eV on a centre and 1 point on a share nine times in ten, but another choice of orbitals often changes a share by 10 to 60% of itself, and typically moves a centre by 0.1 eV, or by 0.3 for an early metal's d and 0.7 for a metal's p."}, "notes": ["Our DFT code projects the states on free atoms' orbitals, made orthogonal by Löwdin's method, and our own script averages over energy, so counts and shares are approximate.", "A shell's centre is the mean energy of the middle 80% of its filled states, over all its element's atoms, and its marks are the means around their 10% and 90% points. Its count includes its share of the bonds, so a formally empty shell has one too.", "In our tests against measurement (in arXiv:1505.05245 and arXiv:2007.11150), r²SCAN put the d states of Zn and Cd 1.6 to 3.2 eV too high.", "Energies are from the Fermi level, and states are counted down to −17 eV. A shell may have gaps between its marks, so its centre is a mean and needn't be a level. Weight in a distant band can pull a mark far out, and the centre too.", "Densities of states are of both spins, and are converged to about 5%, except beside narrow peaks and in dips. Those at the Fermi level are averaged over about 0.1 eV, so beside a steep edge they take in its tail.", "The rest of the states lies in shells that aren't named, such as most elements' outer s, or in no orbital, as between the atoms. Most metals' empty p shells aren't projected on, so their neighbours' counts and shares take in part of that weight."], "structure": {"cell": {"a": 4.07, "b": 10.196, "c": 11.987}, "sites": [["Mg", "2a", 0, 0, 0], ["Mg", "4i", 0, 0, 0.3049], ["Zn", "4h", 0, 0.1871, 0.5], ["Ga", "2d", 0.5, 0, 0.5], ["Ga", "8l", 0, 0.2889, 0.1454], ["Ga", "8l", 0, 0.3762, 0.3496]], "relaxed_in": "r²SCAN", "starting_structure": "a calculated one from the Alexandria database"}, "values": {"filled_shells": {"Zn 3d": {"electrons_per_atom": 9.9, "centre_eV": -8.05, "lower_mark_eV": -8.3, "upper_mark_eV": -7.7}, "Ga 4s": {"electrons_per_atom": 1.2, "centre_eV": -6.52, "lower_mark_eV": -10.3, "upper_mark_eV": -1.6}, "Ga 4p": {"electrons_per_atom": 2.5, "centre_eV": -3.95, "lower_mark_eV": -8.7, "upper_mark_eV": -0.9}}, "states_at_the_fermi_level_per_eV_per_atom": 0.32, "mean_states_per_eV_per_atom_in_ranges_from_the_fermi_level": {"−1.5 to 0 eV": 0.29, "−0.3 to 0 eV": 0.31, "0 to 0.3 eV": 0.32, "0 to 1.5 eV": 0.34}, "shares_at_the_fermi_level_percent": {"Ga 4p": 57, "Ga 4s": 23, "Zn 3d": 1, "the rest": 19}, "states_at_the_fermi_level_per_eV_per_atom_of_its_element": {"Zn 3d": 0.015, "Ga 4s": 0.11, "Ga 4p": 0.28}}, "ground_state": {"method": "r²SCAN", "program": "our DFT code", "energy_above_hull_meV_per_atom": 64, "magnetic_order": "none"}, "notes_on_the_results": {"notes": ["Within 1.5 eV of the Fermi level the density of states, per eV and atom and averaged over about 0.1 eV, is highest (0.37) at the upper end of that range. Within 1.5 eV of the Fermi level it is lowest (0.26) at −0.85 eV."]}, "run_times": {"this_property": ["Our DFT code, r²SCAN single point with density of states (14 atoms, 9×9×9 k-mesh, 17×17×17 k-mesh for the density of states): 84 s on 16 vCPUs (AMD EPYC)."]}}